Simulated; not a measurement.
{"series": "Capture at the levels of Li_Ga–Sc_Ga in wurtzite GaN", "what_changes": "the charge", "about": "These values are gathered from the members' own records, and the series may have further members that aren't given here. A pair of members is compared in the methods that have both. The methods disagree on it if two put it in opposite orders, each by more than any stated margin, and it's otherwise too close to tell if one is within that margin. Signs are counted likewise. A percentage is null where the mean size is within the margin. Agreement between methods doesn't show that they're right.", "quantities": [{"quantity": "the level above the valence band, in eV", "methods_and_checks": ["DFT, in supercells of 120 to 224 sites, with the screened hybrid HSE06, r²SCAN with 1/ε∞ of exact exchange (DD-r²SCAN), the middle-range hybrid HISS and plain r²SCAN. Each has its own band edges and its own curves, along the line between the two charges' minima. A small v is a vacancy. HSE06's levels passed their lab check, missing 55 measured ones, mostly in Si, Ge and GaN, by 0.13 eV on average (10% of the gap), while HISS's and r²SCAN's failed it. HSE06's differences within a host missed by 0.14 eV, nearly their own mean size, its only three in oxides were about 0.4 eV too shallow, and no gate oxide or silicon nitride was checked."], "members": [{"member": "(+1/0)", "note": "Its own record has further notes. The search for starts, in HSE06 or r²SCAN, met a state well under its own lowest Li_Ga–Sc_Ga(+1), at this charge or another, in which the host had rearranged further or another defect had formed. That state wasn't taken as a start.", "HSE06": 0.05, "DD-r²SCAN": 0.32, "HISS": 0.42}, {"member": "(0/-1)", "note": "Its own record has further notes.", "HSE06": 0.62, "DD-r²SCAN": 0.9, "r²SCAN": 0.26}, {"member": "(-1/-2)", "HSE06": 1.13, "DD-r²SCAN": 1.42, "HISS": 1.55, "r²SCAN": 0.69}]}, {"quantity": "the mean of the two charges' relaxation energies, in eV", "methods_and_checks": ["DFT, in supercells of 120 to 224 sites, with the screened hybrid HSE06, r²SCAN with 1/ε∞ of exact exchange (DD-r²SCAN), the middle-range hybrid HISS and plain r²SCAN. Each has its own band edges and its own curves, along the line between the two charges' minima. A small v is a vacancy. These missed their lab check: 20 in HSE06, mostly in GaN, were too large by 0.17 eV on average (53% of their mean), as an offset and not a factor, though changes within a host were good to 28%."], "members": [{"member": "(+1/0)", "note": "Its own record has further notes. HSE06's and DD-r²SCAN's rest on an extended curve.", "HSE06": 0.57, "DD-r²SCAN": 0.67, "HISS": 0.82}, {"member": "(0/-1)", "note": "Its own record has further notes. HSE06's, DD-r²SCAN's and r²SCAN's rest on an extended curve.", "HSE06": 0.58, "DD-r²SCAN": 0.67, "HISS": 0.82, "r²SCAN": 0.27}, {"member": "(-1/-2)", "note": "r²SCAN's rests on an extended curve.", "HSE06": 0.66, "DD-r²SCAN": 0.72, "HISS": 0.85, "r²SCAN": 0.39}], "agreement": {"margin": 0.03, "all methods": {"on_each_member's_sign": {"agree": 3, "disagree": 0}, "on_each_pair's_order": {"agree": 0, "disagree": 0, "too_close_to_tell": 3}}, "DD-r²SCAN against HSE06": {"on_each_member's_sign": {"agree": 3, "disagree": 0}, "on_each_pair's_order": {"disagree": 0}, "mean_difference": 0.0833, "mean_absolute_difference_as_percent_of_the_mean_size": 13.8, "mean_absolute_difference_in_changes_between_members_as_percent_of_their_mean_size": 44.4}, "HISS against HSE06": {"on_each_member's_sign": {"agree": 3, "disagree": 0}, "on_each_pair's_order": {"agree": 0, "disagree": 0, "too_close_to_tell": 3}, "mean_difference": 0.227, "mean_absolute_difference_as_percent_of_the_mean_size": 37.6, "mean_absolute_difference_in_changes_between_members_as_percent_of_their_mean_size": 66.7}, "r²SCAN against HSE06": {"on_each_member's_sign": {"disagree": 0}, "on_each_pair's_order": {"disagree": 0}, "mean_difference": -0.29, "mean_absolute_difference_as_percent_of_the_mean_size": 46.8, "mean_absolute_difference_in_changes_between_members_as_percent_of_their_mean_size": 50.0}}}, {"quantity": "the classical barrier to capturing an electron, in eV, where the level is in the gap and the curves give one under 2.5", "methods_and_checks": ["DFT, in supercells of 120 to 224 sites, with the screened hybrid HSE06, r²SCAN with 1/ε∞ of exact exchange (DD-r²SCAN), the middle-range hybrid HISS and plain r²SCAN. Each has its own band edges and its own curves, along the line between the two charges' minima. A small v is a vacancy. These missed their lab check: half of 16 in HSE06 were 0.12 to 2.3 eV where the measured activation energy is under 0.09, so a high one doesn't show that the real capture is slow."], "members": [{"member": "(+1/0)", "note": "Its own record has further notes. HSE06's is over 2.5. HISS's rests on an extended curve."}, {"member": "(0/-1)", "note": "Its own record has further notes. HSE06's is 1.3 to over 2.5, by where the extension begins. DD-r²SCAN's and HISS's rest on an extended curve. In HSE06 the range of the electron's barrier includes an extension from a point at which two orbitals seem to mix, which tends to be too high."}, {"member": "(-1/-2)"}]}, {"quantity": "the classical barrier to capturing a hole, in eV, where the level is in the gap and the curves give one under 2.5", "methods_and_checks": ["DFT, in supercells of 120 to 224 sites, with the screened hybrid HSE06, r²SCAN with 1/ε∞ of exact exchange (DD-r²SCAN), the middle-range hybrid HISS and plain r²SCAN. Each has its own band edges and its own curves, along the line between the two charges' minima. A small v is a vacancy. These missed their lab check: half of 16 in HSE06 were 0.12 to 2.3 eV where the measured activation energy is under 0.09, so a high one doesn't show that the real capture is slow."], "members": [{"member": "(+1/0)", "note": "Its own record has further notes. HSE06's and DD-r²SCAN's rest on an extended curve.", "DD-r²SCAN": 0.04, "HISS": 0.05}, {"member": "(0/-1)", "note": "Its own record has further notes. HSE06's, DD-r²SCAN's, HISS's and r²SCAN's rest on an extended curve.", "HSE06": 0.01, "DD-r²SCAN": 0.05, "HISS": 0.03, "r²SCAN": 0.0}, {"member": "(-1/-2)", "note": "HSE06's is 0.2 to 0.3, by where the extension begins. HISS's and r²SCAN's rest on an extended curve."}]}]}